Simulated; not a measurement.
{"formula": "FeAuBr3Cl", "space_group": "P1", "property": "magnetic ground state among collinear orders", "method": {"name": "r²SCAN+U+rVV10 (U = 2.5 eV on Fe)", "program": "dft", "known_error": "On oxides and halides with a U in our tests, it told rightly whether a magnet has a net moment or is an antiferromagnet in 158 of 184, missed measured ordered moments by 0.3 μB on average, and gave an order to 10 of 11 that really have none. Its competing phases and elements may have used any of our builds. Put on one zero, their energies agreed within 0.13 meV per atom in nine of ten, but about one magnetic run in fifty ended in another state."}, "notes": ["The moments are spins alone, and a site's is that within a sphere whose radius is about 0.4 of its atom's shortest bond.", "A label such as Br1 counts that element's sites, in the structure's order.", "The values with spin–orbit coupling rest on a further run, with no atom moved and the spins started along c. All the others leave it out.", "In our tests on five chlorides and bromides, the gap in r²SCAN with a U was up to 1.5 eV too narrow."], "caution": "Some of these results are doubtful; see the notes after them.", "values": {"magnetic_order": "antiferromagnetic", "kind_of_order_is_decided_in_this_method": true, "net_moment_μB_per_formula_unit": 0.0, "site_moments_μB": {"Fe": [3.8, -3.8], "Br1": [0.1, -0.1], "Br2": [0.16, -0.16], "Br3": [0.1, -0.1], "Cl": [0.17, -0.17]}, "with_spin_orbit": {"sizes_of_spin_moments_μB": {"Fe": 3.79, "Br": 0.12, "Cl": 0.16}}, "without_it_on_the_same_k_points": {"sizes_of_spin_moments_μB": {"Fe": 3.8, "Br": 0.12, "Cl": 0.17}}, "list_of_orders": [{"order": "the ground state's order (spins opposed in none of the Fe–Fe pairs at 5.59 Å, none at 5.84 Å and all at 6.68 Å)", "energy_meV_per_magnetic_atom": -4.9}, {"order": "spins opposed in none of the Fe–Fe pairs at 5.59 Å, all at 5.84 Å and none at 6.68 Å", "energy_meV_per_magnetic_atom": -4.0}, {"order": "spins opposed in all of the Fe–Fe pairs at 5.59 Å, none at 5.84 Å and all at 6.68 Å", "energy_meV_per_magnetic_atom": -3.7}, {"order": "spins opposed in none of the Fe–Fe pairs at 5.59 Å, all at 5.84 Å and all at 6.68 Å", "energy_meV_per_magnetic_atom": -3.4}, {"order": "parallel spins", "energy_meV_per_magnetic_atom": 0}]}, "structure": {"cell": {"a": 5.585, "b": 5.83, "c": 6.736, "alpha": 113.95, "beta": 112.08, "gamma": 95.07}, "sites": [["Fe", "1a", 0, 0, 0], ["Au", "1a", 0.8525, 0.3541, 0.7013], ["Br", "1a", 0.1515, 0.0783, 0.7318], ["Br", "1a", 0.342, 0.8807, 0.228], ["Br", "1a", 0.5768, 0.6542, 0.7169], ["Cl", "1a", 0.8999, 0.3293, 0.2231]], "relaxed_in": "r²SCAN+U+rVV10 (U = 2.5 eV on Fe)", "starting_structure": "a calculated one from the Open Quantum Materials Database"}, "ground_state": {"method": "r²SCAN+U+rVV10", "program": "dft", "energy_above_hull_meV_per_atom": 113}, "notes_on_the_results": {"notes": ["By their coarse meshes of k-points, the list's energies can be several meV off.", "The crystal's relaxation moved far from the starting structure.", "Spins are parallel out to 5.83 Å, and opposed in all of the Fe–Fe pairs at 6.68 Å and in all at 6.74 Å. The spins form alternating (001) layers, 5.5 Å apart.", "This is the lowest state found from 13 collinear starts. The list's distances and energies, per Fe, are from rougher runs with fewer k-points, on the structure relaxed from parallel spins. With the two compared states relaxed and with the full k-points, this state lies 5.2 meV per Fe below parallel spins. The list leaves out further states, from −2.9 up."]}}